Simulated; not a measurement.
{"material": "β-Al₀.₇₅In₀.₂₅GaO₃/β-Al₁.₂₅Ga₀.₇₅O₃ on β-Ga₂O₃(010)", "family": "junctions of β-Ga₂O₃'s alloys", "design": {"substrate": "beta-Ga2O3", "face": "010", "first": "beta-Al0.75In0.25GaO3", "second": "beta-Al1.25Ga0.75O3"}, "junction": "β-Al₀.₇₅In₀.₂₅GaO₃/β-Al₁.₂₅Ga₀.₇₅O₃ on β-Ga₂O₃(010)", "structure": "β-gallia", "substrate": "β-Ga₂O₃", "face": "(010)", "method": {"program": "dft", "version": "0.2.0 for most permittivities and relaxations of superlattices", "settings": "PAW at 520 eV. Each layer is relaxed in r²SCAN as a strained bulk crystal. Its band edges are those of a dielectric-dependent hybrid, which is PBE0 with its share of exact exchange set once to the inverse of the layer's electronic permittivity in r²SCAN. r²SCAN adds the shifts from a finer k-mesh and from spin–orbit coupling. The potentials at the atoms of an r²SCAN superlattice line up the two layers, whose middles are held while the interfaces relax, and the barriers are the mean of its two interfaces'."}, "check_against_measurements": {"summary": "The barrier for electrons was compared with 10 measured junctions of β-(Al,Ga)₂O₃ on β-Ga₂O₃ (Bhuiyan et al., 2020, 2021 and 2023; Wakabayashi et al., 2018), each a valence offset from photoemission plus measured gaps, with up to 52% Al, which was rounded to eighths. Its mean error was 0.07 eV in a value and 0.12 eV in a change between two junctions, but nine of the ten come from one laboratory and are uncertain by 0.15 to 0.2 eV, and four are on (100), which isn't offered here since its calculated value depends by up to 0.2 eV on where the alloy's cell is cut. The barrier for holes, on which the type of alignment rests, failed its check, and the face's effect, alloys with In or more Al, other substrates and the gaps are unchecked.", "properties": {"barrier for electrons": {"bar": "met", "least_change_taken_as_resolved": "0.2 eV"}}, "failed": {"barrier for holes": "an error in a change of 0.133 eV, against a bar of 0.06 and 0.125 for predicting no change"}}, "warnings": "An alloy is one small ordered cell, the interfaces are undoped, and the atoms don't vibrate. Whether a layer could be grown, or would relax its strain, separate or take another structure, is untested.", "definitions": "The barrier for electrons is the second layer's conduction edge less the first's, and that for holes is the first's valence edge less the second's. Of the four methods, the last is the result, and the only one that the check against measurements speaks of. The substrate only sets the lattice in the plane. Strain is positive under tension, against a lattice that in an alloy is interpolated linearly between calculated ones.", "barriers_from_the_first_layer_into_the_second_eV": {"r²SCAN": {"electrons": 0.7, "holes": -0.126}, "HSE06": {"electrons": 0.692, "holes": -0.091}, "dielectric-dependent hybrid": {"electrons": 0.772, "holes": 0.055}, "that hybrid with spin–orbit coupling": {"electrons": 0.772, "holes": 0.054}}, "calculated_alignment": "between straddling and staggered, as one barrier is under 0.1 eV", "layers": [{"material": "β-Al₀.₇₅In₀.₂₅GaO₃", "is_an_ordered_model_of_an_alloy": true, "strains_along_the_cell_vectors_in_the_plane_percent": [0.33, -0.11], "principal_strains_in_the_plane_percent": [-0.4, 0.45], "strain_along_the_growth_percent": -0.47, "mean_bonds_A": {"In–O": 2.131, "Al–O": 1.947, "Ga–O in tetrahedra": 1.845}, "electronic_permittivity_r2scan": 3.49, "share_of_exact_exchange": 0.286, "orbitals_of_the_edges_r2scan": {"valence": {"O 2p": 0.982, "Ga 3d": 0.01}, "conduction": {"O 2s": 0.293, "O 2p": 0.073, "In 5s": 0.152, "Al 3s": 0.122, "Ga 4s": 0.344, "Ga 4p": 0.009}}, "gap_eV": {"r²SCAN": 3.34, "HSE06": 4.446, "dielectric-dependent hybrid": 5.54, "that hybrid with spin–orbit coupling": 5.541}, "structure_before_relaxing_A": {"symbols": ["O", "O", "O", "O", "O", "O", "O", "O", "O", "O", "O", "O", "In", "Al", "Al", "Al", "Ga", "Ga", "Ga", "Ga"], "cell": [[5.809, 0.0, 0.0], [-2.925066, 11.899769, 0.0], [0.0, 0.0, 3.036584]], "positions": [[0.156354, 1.963462, 0.0], [2.764431, 2.05866, 0.0], [0.04208, 5.902285, 0.0], [2.841854, 5.997484, 0.0], [0.119503, 9.841109, 0.0], [2.72758, 9.936307, 0.0], [4.304387, 0.047599, 1.518292], [1.582036, 3.891225, 1.518292], [4.190113, 3.986423, 1.518292], [-1.306179, 7.913346, 1.518292], [1.301898, 8.008545, 1.518292], [-1.420453, 11.85217, 1.518292], [2.990452, 4.045922, 0.0], [-0.106518, 7.853848, 0.0], [1.356015, 1.903963, 1.518292], [1.527919, 9.995806, 1.518292], [4.354899, 1.070979, 0.0], [-1.470965, 10.82879, 0.0], [-0.008432, 4.878905, 1.518292], [2.892366, 7.020864, 1.518292]]}, "structure_after_relaxing_A": {"symbols": ["O", "O", "O", "O", "O", "O", "O", "O", "O", "O", "O", "O", "In", "Al", "Al", "Al", "Ga", "Ga", "Ga", "Ga"], "cell": [[5.809, 0.0, 0.0], [-2.925066, 11.899769, 0.0], [0.0, 0.0, 3.022739]], "positions": [[0.15985, 1.788533, 0.0], [2.67447, 1.894332, 0.0], [0.103557, 6.046515, 0.0], [2.884004, 6.193272, 0.0], [0.131325, 9.831869, 0.0], [2.664184, 9.924604, 0.0], [4.281966, -0.064807, 1.511369], [1.447358, 3.770588, 1.511369], [4.373419, 3.959601, 1.511369], [-1.195848, 7.972576, 1.511369], [1.287106, 8.108012, 1.511369], [-1.465964, 11.813845, 1.511369], [2.966669, 4.07, 0.0], [-0.04586, 7.923644, 0.0], [1.293832, 1.773036, 1.511369], [1.485024, 10.006735, 1.511369], [4.314647, 0.98351, 0.0], [-1.50261, 10.774258, 0.0], [0.042886, 4.99252, 1.511369], [2.939327, 7.235049, 1.511369]]}}, {"material": "β-Al₁.₂₅Ga₀.₇₅O₃", "is_an_ordered_model_of_an_alloy": true, "strains_along_the_cell_vectors_in_the_plane_percent": [2.09, 2.33], "principal_strains_in_the_plane_percent": [2.06, 2.43], "strain_along_the_growth_percent": -1.56, "mean_bonds_A": {"Al–O": 1.946, "Al–O in tetrahedra": 1.797, "Ga–O in tetrahedra": 1.852}, "electronic_permittivity_r2scan": 3.28, "share_of_exact_exchange": 0.305, "orbitals_of_the_edges_r2scan": {"valence": {"O 2p": 0.98, "Al 3p": 0.006, "Ga 4p": 0.006}, "conduction": {"O 2s": 0.295, "O 2p": 0.07, "Al 3s": 0.232, "Al 3p": 0.006, "Ga 4s": 0.376, "Ga 4p": 0.022}}, "gap_eV": {"r²SCAN": 3.914, "HSE06": 5.047, "dielectric-dependent hybrid": 6.367, "that hybrid with spin–orbit coupling": 6.367}, "structure_before_relaxing_A": {"symbols": ["O", "O", "O", "O", "O", "O", "O", "O", "O", "O", "O", "O", "Al", "Al", "Al", "Al", "Al", "Ga", "Ga", "Ga"], "cell": [[5.809, 0.0, 0.0], [-2.925066, 11.899769, 0.0], [0.0, 0.0, 2.918885]], "positions": [[0.156354, 1.963462, 0.0], [2.764431, 2.05866, 0.0], [0.04208, 5.902285, 0.0], [2.841854, 5.997484, 0.0], [0.119503, 9.841109, 0.0], [2.72758, 9.936307, 0.0], [4.304387, 0.047599, 1.459442], [1.582036, 3.891225, 1.459442], [4.190113, 3.986423, 1.459442], [-1.306179, 7.913346, 1.459442], [1.301898, 8.008545, 1.459442], [-1.420453, 11.85217, 1.459442], [2.990452, 4.045922, 0.0], [-0.106518, 7.853848, 0.0], [1.356015, 1.903963, 1.459442], [1.527919, 9.995806, 1.459442], [4.354899, 1.070979, 0.0], [-1.470965, 10.82879, 0.0], [-0.008432, 4.878905, 1.459442], [2.892366, 7.020864, 1.459442]]}, "structure_after_relaxing_A": {"symbols": ["O", "O", "O", "O", "O", "O", "O", "O", "O", "O", "O", "O", "Al", "Al", "Al", "Al", "Al", "Ga", "Ga", "Ga"], "cell": [[5.809, 0.0, 0.0], [-2.925066, 11.899769, 0.0], [0.0, 0.0, 2.911936]], "positions": [[0.163925, 1.878439, 0.0], [2.797499, 2.056325, 0.0], [0.053176, 5.965688, 0.0], [2.836162, 5.921722, 0.0], [0.130848, 9.830662, 0.0], [2.664833, 9.999186, 0.0], [4.303023, 0.070143, 1.455968], [1.584389, 3.829642, 1.455968], [4.149592, 4.006646, 1.455968], [-1.25969, 7.895209, 1.455968], [1.298085, 8.052184, 1.455968], [-1.403967, 11.906521, 1.455968], [2.960225, 4.025649, 0.0], [-0.058758, 7.851049, 0.0], [1.377301, 1.873881, 1.455968], [1.480697, 10.052212, 1.455968], [4.361417, 1.082642, 0.0], [-1.487827, 10.809181, 0.0], [-0.015688, 4.853231, 1.455968], [2.904098, 7.037479, 1.455968]]}}], "superlattice": {"thicknesses_A": {"β-Al₀.₇₅In₀.₂₅GaO₃": 10.6, "β-Al₁.₂₅Ga₀.₇₅O₃": 10.2}, "atoms_held": [2, 5, 9, 12, 16, 19, 22, 25, 29, 32, 36, 39, 44, 47, 50, 53, 58, 61, 64, 67, 71, 74, 78, 81, 85, 88, 93, 96, 100, 103, 107, 110, 113, 116, 121, 124, 127, 130, 135, 138], "structure_before_relaxing_A": {"symbols": ["O", "O", "O", "O", "O", "O", "O", "O", "O", "O", "O", "O", "O", "O", "O", "O", "O", "O", "O", "O", "O", "O", "O", "O", "O", "O", "O", "O", "O", "O", "O", "O", "O", "O", "O", "O", "O", "O", "O", "O", "O", "O", "In", "In", "In", "In", "Al", "Al", "Al", "Al", "Al", "Al", "Al", "Al", "Al", "Al", "Ga", "Ga", "Ga", "Ga", "Ga", "Ga", "Ga", "Ga", "Ga", "Ga", "Ga", "Ga", "Ga", "Ga", "O", "O", "O", "O", "O", "O", "O", "O", "O", "O", "O", "O", "O", "O", "O", "O", "O", "O", "O", "O", "O", "O", "O", "O", "O", "O", "O", "O", "O", "O", "O", "O", "O", "O", "O", "O", "O", "O", "O", "O", "O", "O", "Al", "Al", "Al", "Al", "Al", "Al", "Al", "Al", "Al", "Al", "Al", "Al", "Al", "Al", "Al", "Al", "Al", "Ga", "Ga", "Ga", "Ga", "Ga", "Ga", "Ga", "Ga", "Ga", "Ga", "Ga"], "cell": [[5.809, 0.0, 0.0], [-2.925066, 11.899769, 0.0], [0.0, 0.0, 20.771362]], "positions": [[0.15985, 1.788533, 0.0], [0.15985, 1.788533, 3.022739], [0.15985, 1.788533, 6.045478], [0.15985, 1.788533, 9.068217], [2.67447, 1.894332, 3.022739], [2.67447, 1.894332, 6.045478], [2.67447, 1.894332, 9.068217], [0.103557, 6.046515, 0.0], [0.103557, 6.046515, 3.022739], [0.103557, 6.046515, 6.045478], [0.103557, 6.046515, 9.068217], [2.884004, 6.193272, 3.022739], [2.884004, 6.193272, 6.045478], [2.884004, 6.193272, 9.068217], [0.131325, 9.831869, 0.0], [0.131325, 9.831869, 3.022739], [0.131325, 9.831869, 6.045478], [0.131325, 9.831869, 9.068217], [2.664184, 9.924604, 3.022739], [2.664184, 9.924604, 6.045478], [2.664184, 9.924604, 9.068217], [1.3569, 11.834962, 1.511369], [1.3569, 11.834962, 4.534108], [1.3569, 11.834962, 7.556847], [1.447358, 3.770588, 1.511369], [1.447358, 3.770588, 4.534108], [1.447358, 3.770588, 7.556847], [1.447358, 3.770588, 10.579586], [4.373419, 3.959601, 1.511369], [4.373419, 3.959601, 4.534108], [4.373419, 3.959601, 7.556847], [-1.195848, 7.972576, 1.511369], [-1.195848, 7.972576, 4.534108], [-1.195848, 7.972576, 7.556847], [-1.195848, 7.972576, 10.579586], [1.287106, 8.108012, 1.511369], [1.287106, 8.108012, 4.534108], [1.287106, 8.108012, 7.556847], [-1.465964, 11.813845, 1.511369], [-1.465964, 11.813845, 4.534108], [-1.465964, 11.813845, 7.556847], [-1.465964, 11.813845, 10.579586], [2.966669, 4.07, 0.0], [2.966669, 4.07, 3.022739], [2.966669, 4.07, 6.045478], [2.966669, 4.07, 9.068217], [-0.04586, 7.923644, 3.022739], [-0.04586, 7.923644, 6.045478], [-0.04586, 7.923644, 9.068217], [1.293832, 1.773036, 1.511369], [1.293832, 1.773036, 4.534108], [1.293832, 1.773036, 7.556847], [1.485024, 10.006735, 1.511369], [1.485024, 10.006735, 4.534108], [1.485024, 10.006735, 7.556847], [1.485024, 10.006735, 10.579586], [4.314647, 0.98351, 0.0], [4.314647, 0.98351, 3.022739], [4.314647, 0.98351, 6.045478], [4.314647, 0.98351, 9.068217], [-1.50261, 10.774258, 3.022739], [-1.50261, 10.774258, 6.045478], [-1.50261, 10.774258, 9.068217], [0.042886, 4.99252, 1.511369], [0.042886, 4.99252, 4.534108], [0.042886, 4.99252, 7.556847], [2.939327, 7.235049, 1.511369], [2.939327, 7.235049, 4.534108], [2.939327, 7.235049, 7.556847], [2.939327, 7.235049, 10.579586], [0.163925, 1.878439, 12.035554], [0.163925, 1.878439, 14.94749], [0.163925, 1.878439, 17.859426], [2.797499, 2.056325, 12.035554], [2.797499, 2.056325, 14.94749], [2.797499, 2.056325, 17.859426], [2.797499, 2.056325, 0.0], [0.053176, 5.965688, 12.035554], [0.053176, 5.965688, 14.94749], [0.053176, 5.965688, 17.859426], [2.836162, 5.921722, 12.035554], [2.836162, 5.921722, 14.94749], [2.836162, 5.921722, 17.859426], [2.836162, 5.921722, 0.0], [0.130848, 9.830662, 12.035554], [0.130848, 9.830662, 14.94749], [0.130848, 9.830662, 17.859426], [2.664833, 9.999186, 12.035554], [2.664833, 9.999186, 14.94749], [2.664833, 9.999186, 17.859426], [2.664833, 9.999186, 0.0], [4.303023, 0.070143, 10.579587], [4.303023, 0.070143, 13.491522], [4.303023, 0.070143, 16.403458], [4.303023, 0.070143, 19.315394], [1.584389, 3.829642, 13.491522], [1.584389, 3.829642, 16.403458], [1.584389, 3.829642, 19.315394], [4.149592, 4.006646, 10.579587], [4.149592, 4.006646, 13.491522], [4.149592, 4.006646, 16.403458], [4.149592, 4.006646, 19.315394], [-1.25969, 7.895209, 13.491522], [-1.25969, 7.895209, 16.403458], [-1.25969, 7.895209, 19.315394], [1.298085, 8.052184, 10.579587], [1.298085, 8.052184, 13.491522], [1.298085, 8.052184, 16.403458], [1.298085, 8.052184, 19.315394], [1.521099, 0.006752, 13.491522], [1.521099, 0.006752, 16.403458], [1.521099, 0.006752, 19.315394], [2.960225, 4.025649, 12.035554], [2.960225, 4.025649, 14.94749], [2.960225, 4.025649, 17.859426], [-0.058758, 7.851049, 12.035554], [-0.058758, 7.851049, 14.94749], [-0.058758, 7.851049, 17.859426], [-0.058758, 7.851049, 0.0], [1.377301, 1.873881, 10.579587], [1.377301, 1.873881, 13.491522], [1.377301, 1.873881, 16.403458], [1.377301, 1.873881, 19.315394], [1.480697, 10.052212, 13.491522], [1.480697, 10.052212, 16.403458], [1.480697, 10.052212, 19.315394], [4.361417, 1.082642, 12.035554], [4.361417, 1.082642, 14.94749], [4.361417, 1.082642, 17.859426], [-1.487827, 10.809181, 12.035554], [-1.487827, 10.809181, 14.94749], [-1.487827, 10.809181, 17.859426], [-1.487827, 10.809181, 0.0], [-0.015688, 4.853231, 10.579587], [-0.015688, 4.853231, 13.491522], [-0.015688, 4.853231, 16.403458], [-0.015688, 4.853231, 19.315394], [2.904098, 7.037479, 13.491522], [2.904098, 7.037479, 16.403458], [2.904098, 7.037479, 19.315394]]}, "structure_after_relaxing_A": {"symbols": ["O", "O", "O", "O", "O", "O", "O", "O", "O", "O", "O", "O", "O", "O", "O", "O", "O", "O", "O", "O", "O", "O", "O", "O", "O", "O", "O", "O", "O", "O", "O", "O", "O", "O", "O", "O", "O", "O", "O", "O", "O", "O", "In", "In", "In", "In", "Al", "Al", "Al", "Al", "Al", "Al", "Al", "Al", "Al", "Al", "Ga", "Ga", "Ga", "Ga", "Ga", "Ga", "Ga", "Ga", "Ga", "Ga", "Ga", "Ga", "Ga", "Ga", "O", "O", "O", "O", "O", "O", "O", "O", "O", "O", "O", "O", "O", "O", "O", "O", "O", "O", "O", "O", "O", "O", "O", "O", "O", "O", "O", "O", "O", "O", "O", "O", "O", "O", "O", "O", "O", "O", "O", "O", "O", "O", "Al", "Al", "Al", "Al", "Al", "Al", "Al", "Al", "Al", "Al", "Al", "Al", "Al", "Al", "Al", "Al", "Al", "Ga", "Ga", "Ga", "Ga", "Ga", "Ga", "Ga", "Ga", "Ga", "Ga", "Ga"], "cell": [[5.809, 0.0, 0.0], [-2.925066, 11.899769, 0.0], [0.0, 0.0, 20.771362]], "positions": [[0.164873, 1.849392, 0.031848], [0.156105, 1.803492, 3.036716], [0.15985, 1.788533, 6.045478], [0.163578, 1.842115, 9.064098], [2.672629, 1.900398, 3.041479], [2.67447, 1.894332, 6.045478], [2.683551, 1.910508, 9.05437], [0.075315, 6.003458, 0.013381], [0.1022, 6.046414, 3.028927], [0.103557, 6.046515, 6.045478], [0.075024, 5.995398, 9.081082], [2.884714, 6.18836, 3.038459], [2.884004, 6.193272, 6.045478], [2.864817, 6.167355, 9.022532], [0.131552, 9.835505, 0.025425], [0.133533, 9.836683, 3.031753], [0.131325, 9.831869, 6.045478], [0.129147, 9.830508, 9.072961], [2.666005, 9.919276, 3.032722], [2.664184, 9.924604, 6.045478], [2.658187, 9.956942, 9.054204], [1.357639, 11.846311, 1.527625], [1.3569, 11.834962, 4.534108], [1.355358, 11.842135, 7.562897], [1.461894, 3.77592, 1.516122], [1.447358, 3.770588, 4.534108], [1.461197, 3.773285, 7.569459], [1.524262, 3.798208, 10.695026], [4.380815, 3.937943, 1.504912], [4.373419, 3.959601, 4.534108], [4.368919, 3.949772, 7.57556], [-1.19559, 7.977383, 1.53305], [-1.195848, 7.972576, 4.534108], [-1.193681, 7.969701, 7.556839], [-1.231871, 7.932327, 10.553747], [1.281744, 8.107277, 1.53078], [1.287106, 8.108012, 4.534108], [1.283644, 8.106696, 7.558679], [-1.467858, 11.833546, 1.543955], [-1.465964, 11.813845, 4.534108], [-1.46643, 11.828188, 7.5456], [-1.437404, 11.856931, 10.532891], [2.9853, 4.075326, -0.019627], [2.973272, 4.072946, 3.019668], [2.966669, 4.07, 6.045478], [2.985704, 4.069342, 9.115888], [-0.042658, 7.922803, 3.03275], [-0.04586, 7.923644, 6.045478], [-0.051319, 7.894806, 9.069409], [1.303074, 1.795004, 1.538456], [1.293832, 1.773036, 4.534108], [1.302819, 1.792219, 7.548273], [1.479381, 10.013886, 1.53503], [1.485024, 10.006735, 4.534108], [1.481883, 10.009534, 7.552815], [1.481891, 10.026028, 10.547775], [4.331914, 1.007474, 0.029061], [4.313785, 0.997001, 3.034951], [4.314647, 0.98351, 6.045478], [4.330085, 0.997299, 9.069287], [-1.503275, 10.771278, 3.03523], [-1.50261, 10.774258, 6.045478], [-1.498514, 10.784488, 9.046667], [0.048322, 4.976624, 1.532793], [0.042886, 4.99252, 4.534108], [0.045661, 4.977688, 7.548871], [2.938478, 7.247804, 1.545109], [2.939327, 7.235049, 4.534108], [2.938728, 7.239072, 7.546138], [2.918256, 7.131096, 10.571372], [0.161171, 1.820908, 12.02777], [0.163925, 1.878439, 14.94749], [0.162533, 1.833813, 17.855433], [2.794908, 2.032215, 12.032258], [2.797499, 2.056325, 14.94749], [2.79168, 2.036582, 17.862965], [2.683592, 1.915068, 0.046902], [0.073864, 6.011311, 12.044021], [0.053176, 5.965688, 14.94749], [0.076289, 6.010497, 17.832378], [2.841575, 5.947933, 11.994561], [2.836162, 5.921722, 14.94749], [2.843204, 5.950057, 17.892202], [2.866437, 6.170686, 0.07688], [0.127894, 9.824338, 12.037066], [0.130848, 9.830662, 14.94749], [0.130213, 9.831025, 17.843899], [2.665641, 9.965892, 12.022104], [2.664833, 9.999186, 14.94749], [2.67141, 9.967342, 17.859022], [2.660874, 9.955783, 0.043039], [4.289213, -0.003761, 10.615863], [4.302254, 0.059666, 13.498951], [4.303023, 0.070143, 16.403458], [4.293449, 0.000649, 19.261983], [1.583579, 3.830402, 13.49893], [1.584389, 3.829642, 16.403458], [1.525011, 3.805391, 19.184276], [4.259064, 3.984976, 10.761014], [4.150629, 4.018925, 13.520657], [4.149592, 4.006646, 16.403458], [4.264156, 3.982664, 19.123923], [-1.263789, 7.897335, 13.489709], [-1.25969, 7.895209, 16.403458], [-1.230644, 7.939795, 19.321785], [1.291772, 8.081128, 10.554475], [1.29934, 8.055044, 13.493176], [1.298085, 8.052184, 16.403458], [1.291805, 8.085359, 19.321683], [1.519723, -0.010355, 13.477349], [1.521099, 0.006752, 16.403458], [1.48995, -0.037394, 19.341118], [2.957537, 4.017951, 12.088822], [2.960225, 4.025649, 14.94749], [2.954067, 4.023624, 17.808636], [-0.057802, 7.880263, 12.033824], [-0.058758, 7.851049, 14.94749], [-0.052912, 7.878873, 17.848373], [-0.049547, 7.900751, 0.027098], [1.334977, 1.817618, 10.556639], [1.372839, 1.852561, 13.481922], [1.377301, 1.873881, 16.403458], [1.340302, 1.822347, 19.316525], [1.482301, 10.047577, 13.488881], [1.480697, 10.052212, 16.403458], [1.483149, 10.031876, 19.32586], [4.350989, 1.057232, 12.035124], [4.361417, 1.082642, 14.94749], [4.353015, 1.073667, 17.854343], [-1.494512, 10.790836, 12.014885], [-1.487827, 10.809181, 14.94749], [-1.491831, 10.799847, 17.860154], [-1.497745, 10.78513, 0.04806], [0.016741, 4.914304, 10.584174], [-0.016053, 4.868486, 13.481505], [-0.015688, 4.853231, 16.403458], [0.017178, 4.917275, 19.289124], [2.901889, 7.036191, 13.482682], [2.904098, 7.037479, 16.403458], [2.919998, 7.140751, 19.304744]]}}, "run_times": ["r²SCAN relaxation of a strained layer in the DFT code, 2 runs (20 atoms): 55 to 59 s each on 16 vCPUs (AMD EPYC).", "r²SCAN bands and permittivity of a strained layer in the DFT code, 2 runs (20 atoms): 262 to 622 s each on 16 vCPUs (AMD EPYC, Intel Xeon).", "r²SCAN, HSE06, dielectric-dependent hybrid and spin–orbit levels of a strained layer in the DFT code, 2 runs (20 atoms): 74 to 78 s each on 16 vCPUs (AMD EPYC).", "r²SCAN relaxation of the superlattice (140 atoms): 83 s on 16 vCPUs (AMD EPYC)."]}